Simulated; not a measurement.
{"formula": "Au4In2Si", "space_group": "P2_1/m", "property": "band gap", "method": {"name": "HSE06, without phonons or spin–orbit coupling", "program": "dft", "known_error": "In our tests HSE06 closed several narrow gaps, of up to 0.3 eV, and an optical one of 0.75 eV. A zero can also be false where the real crystal has a lower symmetry."}, "values": {"band_gap_eV": 0.0, "band_gap_with_spin_orbit_eV": null}, "structure": {"cell": {"a": 5.53, "b": 6.636, "c": 8.221, "beta": 105.85}, "sites": [["Au", "2e", 0.1805, 0.25, 0.1463], ["Au", "2e", 0.7886, 0.25, 0.5753], ["Au", "4f", 0.2031, 0.0407, 0.8331], ["In", "2e", 0.2566, 0.25, 0.5023], ["In", "2e", 0.6882, 0.25, 0.8886], ["Si", "2e", 0.626, 0.25, 0.2699]], "relaxed_in": "r²SCAN", "starting_structure": "a calculated one from the Alexandria database"}, "ground_state": {"method": "r²SCAN", "program": "dft", "energy_above_hull_meV_per_atom": 78, "band_gap_eV": 0.0, "band_gap_with_spin_orbit_eV": 0.0, "magnetic_order": "none"}, "notes_on_the_results": {"notes": ["HSE06 with spin–orbit coupling wasn't run, since so plain a metal would have no gap with it either."]}, "run_times": {"this_property": ["HSE06 single point with band energies (14 atoms, 60 k-points, bands at 13 k-points): 82 s on 16 vCPUs (Intel Xeon)."]}}